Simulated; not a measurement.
{"formula": "TiSe", "space_group": "P2_1/m", "property": "Bader charges", "method": {"name": "r²SCAN+rVV10, with Bader's analysis of the density", "program": "our DFT code", "known_error": "In our tests on over 100 crystals, our DFT code's and VASP's mean charges of an element differed by 0.01 e in the median, and by about 0.3 e at most, in perchlorates, where our DFT code's match a calculation with all the electrons."}, "notes": ["A Bader charge is not an oxidation state: in a salt it's usually smaller, and in an alloy it also counts how the atoms share the space.", "Our own script averages the atoms' charges, and gives any maximum of the density on a bond between two like atoms of a non-metal or metalloid to those atoms.", "Electrons between the atoms, as in an electride, count as an atom's unless the density has a maximum there."], "structure": {"cell": {"a": 3.392, "b": 3.387, "c": 6.427, "beta": 90.53}, "sites": [["Ti", "2e", 0.2416, 0.25, 0.1303], ["Se", "2e", 0.2537, 0.25, 0.7157]], "relaxed_in": "r²SCAN+rVV10", "starting_structure": "a calculated one from the Alexandria database"}, "values": {"mean_charges_e": {"Ti": 1.17, "Se": -1.17}, "mean_basin_volumes_Å3": {"Ti": 11.6, "Se": 25.3}}, "ground_state": {"method": "r²SCAN+rVV10", "program": "our DFT code", "energy_above_hull_meV_per_atom": 73, "magnetic_order": "none"}, "notes_on_the_results": {"notes": ["The remaining notes are on the crystal's structure and ground state.", "The crystal lies 73 meV per atom above another structure of this formula, one built by analogy with a form of TiS, in space group P-6m2.", "Another structure of this formula, a measured one (COD 1538229) in space group Pnma, lies 54 meV per atom below the crystal."]}, "run_times": {"this_property": ["Our DFT code, r²SCAN+rVV10 single point with Bader charges (4 atoms, 2,744 k-points): 13 s on 16 vCPUs (AMD EPYC)."]}}